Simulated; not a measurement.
{"formula": "AuSiAs", "space_group": "C2", "property": "spin–orbit splittings at the band edges", "method": {"name": "r²SCAN with spin–orbit coupling", "program": "dft", "known_error": "In our tests on 11 semiconductors with no atom heavier than tellurium, r²SCAN's split-off energies were typically 5% under the measured ones (in Carrier and Wei, arXiv:cond-mat/0403409), while its gaps are usually too narrow, and its spin splittings have had only one test against measurement (Sakano et al., arXiv:1205.3005)."}, "notes": ["The bands, and so the gap, were made self-consistent with spin–orbit coupling, with no atom moved.", "Coordinates of k are in the reciprocal axes of the conventional cell."], "caution": "The crystal's structure or ground state is in some doubt; see the notes after the results.", "values": {"r²SCAN_gap_without_the_coupling_eV": 0.6, "r²SCAN_gap_with_the_coupling_eV": 0.58, "valence_top_at": "near k = (0.62, 0, −0.32)", "conduction_bottom_at": "near k = (0.53, 0, −0.67)", "valence_spin_splitting_meV": 37, "conduction_spin_splitting_meV": 45}, "structure": {"cell": {"a": 7.409, "b": 6.152, "c": 6.238, "beta": 119.1}, "sites": [["Au", "4c", 0.2497, 0, 0.2624], ["Si", "4c", 0.1812, 0.8664, 0.5776], ["As", "4c", 0.1881, 0.618, 0.0882]], "relaxed_in": "r²SCAN", "starting_structure": "a guess, made by putting other elements into another crystal's structure, and relaxing or resizing it with learned potentials"}, "ground_state": {"method": "r²SCAN", "program": "dft", "energy_above_hull_meV_per_atom": 46, "magnetic_order": "none"}, "notes_on_the_results": {"notes": ["Without the coupling, neither edge is a threefold level that lies clear of the other bands, so no split-off energy is given.", "Spins at the valence edge: the band's two branches lie 37 meV apart, with their spins roughly along [3 0 1]. The edge is a valley away from the k-points at which time reversal makes them meet, so it has no linear coefficient. Of such points the band comes nearest to the edge at the zone-boundary point k = (0.5, 0.5, −0.5), 126 meV lower, near which its branches part by 2αk, with α of 1.45 eV Å roughly along [0 3 −1], 0.60 roughly along [1 −1 −3], and 0.20 at right angles to both.", "Spins at the conduction edge: the band's two branches lie 45 meV apart, with their spins roughly along [2 0 3]. The edge is a valley away from the k-points at which time reversal makes them meet, so it has no linear coefficient. Of such points the band comes nearest to the edge at the zone-boundary point k = (0.5, 0.5, −0.5), 350 meV higher, near which its branches part by 2αk, with α of 1.09 eV Å along [1 2 1], 0.63 along [1 −1 3], and 0.23 at right angles to both.", "The remaining notes are on the crystal's structure and ground state.", "The crystal lies 46 meV per atom above another structure of this formula, one from our own calculations in space group Cc.", "At its size, the gap in r²SCAN is typically 20 to 40% too narrow, by our tests, and can be under half the real one."]}, "run_times": {"this_property": ["r²SCAN+SOC single point with band energies (6 atoms, 120 k-points, with a search for the band edges over many further k-points): 23 s on 16 vCPUs (AMD EPYC)."]}}